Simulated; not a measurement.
{"property": "binding of a point defect to a dislocation", "host": "GaSb", "host_structure": "zinc-blende", "dislocation": "30° Shockley partial", "burgers_vector": "1/6⟨112⟩, 2.50 Å long", "line": "⟨110⟩", "glide_plane": "{111}", "core": "Sb core", "form": "glide set, with its core atoms paired along the line", "defect": "Se in place of Sb", "series": ["Substitutes for Sb, and its vacancy, at the 30° Shockley partial (Sb core) in GaSb, by defect", "Se in place of Sb at the dislocations of GaSb, by dislocation"], "definition": "The defect's energy in the perfect crystal less that at its best place found at the core, each over the same cell without it, so that a positive value means attraction. The defect is defined by the atoms added and removed, and may take any shape. The main value has the Fermi level at the middle of each method's own gap, and on each side the charge that HSE06 makes stable there, among those found. The cores' own bands keep their filling.", "cell": "A periodic cell of 576 atoms, 17.3 Å long along the line, has two straight dislocations of opposite sign, joined by a ribbon of intrinsic stacking fault. Each lies 21 Å from the nearest other, and the cell was strained to cancel its mean stress, except along the line. The two cores are chemically unlike, and can carry opposite charges, which shifts each one's electrostatic potential. One dislocation takes the defect.", "method": "Plane-wave PAW DFT in our DFT code, at 0 K, with no vibrations or spin–orbit coupling. Every run has a cutoff of 330 eV (the middle of its fade, and below the program's default for many elements), with our DFT code's larger frozen core for Sb, and Gaussian smearing of 0.01 eV. r²SCAN relaxed the structures, at its own lattice. The values in HSE06 and a dielectric-dependent r²SCAN hybrid (6.4% exact exchange, which is 1/ε∞ in r²SCAN) are single points on those. Each supercell's energy follows our DFT code's search for lower electronic states, magnetic ones included. The reference is a perfect supercell of 576 atoms with the same length along the line. Forces are under 0.02 eV/Å, at the k-point (¼, ¼, ¼). Charged cells have Kumagai and Oba's correction, with r²SCAN's static permittivity (a mean of 16.8), and the two cells are aligned by the potential at the atoms farthest from the cores. A charge counts only where our own test finds its carriers bound to the defect, and not spread through the cell or along a core. A carrier that only a hybrid's own relaxation would trap is missed.", "search": "At the core the learned potential PET-MAD made 64 relaxations, from unlike sites and from random leaps. At each charge of the main search another learned potential relaxed 44 starts. DFT relaxed 16 structures: the lowest of those and some sites picked for their strain or bonding, and at other charges its own lowest and some with a bond opened. The perfect crystal was searched likewise, with 3 in DFT.", "known_errors": "This kind of calculation missed its small check against measurements. In Si, r²SCAN binds neutral O 44% and neutral B 90% more strongly than measured, and neutral Au 53% more weakly, though measurements average over sites. A weaker check of sites, mostly against images of nitride alloys, passed with 9 of 10: in eight cases in GaN, AlN and diamond (four from one experiment) r²SCAN puts the solute on the observed side of the core, as its size alone would, and in GaN it picks the dislocation that gathers more Al, but not the one that gathers more Mg. Binding energies in other hosts, and the charge levels, are unchecked. In 15 repeats, a cell with 1.8 times the atoms changed r²SCAN's binding by 0.025 eV (3%) on average, and by up to 0.08 eV (20%) for a charged dopant in GaAs. In 5, a longer line changed it by 0.016 eV (1%) on average. In 29 random cases, two searches from different seeds, one twice as wide and neither with exchanges of atoms, gave main values within 0.05 eV in 25. For a vacancy and an interstitial in SiC they differed by 0.6 and 0.7 eV (19 and 66%). In 6 cases the energy at some charge differed by over 0.1 eV, so the other charges and the levels are less sure. On 67 bindings in 14 semiconductors, r²SCAN in VASP differed by 0.024 eV (2%) on average, and at most by 0.18 eV (43%), for Cu in InP. That leaves out five in which VASP ended in another spin state, and those in which it gave no value. In 58 tests of r²SCAN, PBEsol and RPBE on small cells, these settings gave forces within 0.5% of those at 600 eV with the default cores.", "doubts": ["A charged defect's binding here includes the electrostatic potential of a charged line, which depends on the distance to the other core, and in a real crystal on its screening.", "Some of these results are doubtful; see the notes after them."], "charge": {"at_the_core": -1, "in_the_perfect_crystal": 1}, "binding_energy_eV": {"r²SCAN": 0.71, "HSE06": 0.66, "dielectric-dependent r²SCAN hybrid": 0.75}, "agreement": "All find attraction. They span 0.09 eV, or 13% of their mean size.", "by_charge": {"+1": {"r²SCAN at the core": "4 Ga at 2.55–2.63 Å, 0.0 μB, and metastable, as freeing carriers to a band gains 0.14 eV", "r²SCAN in the perfect crystal": "4 Ga at 2.63–2.64 Å, 0.0 μB"}, "0": {"r²SCAN at the core": "leaves holes in a band", "r²SCAN in the perfect crystal": "leaves electrons in a band"}, "−1": {"r²SCAN at the core": "3 Ga at 2.48–2.51 Å, 0.0 μB", "r²SCAN in the perfect crystal": "leaves electrons in a band"}, "−3": {"r²SCAN at the core": "leaves electrons in a band", "r²SCAN in the perfect crystal": "not calculated"}}, "charge_levels": {"about": "Transitions between the charges that count, in eV above the perfect crystal's valence edge, so with no shallow, hydrogen-like ones. HSE06 has only the charges that r²SCAN makes stable, or nearly so, in or near its gap, at the core or in the crystal. The core's are given only within the window in which the clean core stays neutral, as judged by the clean array's bands and by opening a bond to trap two carriers.", "r²SCAN": {"crystal's_gap": 0.42, "in_the_perfect_crystal": "none found", "window": [0.09, 0.36], "at_the_core": "none found", "binding_eV_with_the_Fermi_level_at_the_window's_ends": [0.47, 1.01]}, "HSE06": {"crystal's_gap": 0.78, "in_the_perfect_crystal": "none found", "window": [0.1, 0.65], "at_the_core": {"+1/−1": 0.13}, "binding_eV_with_the_Fermi_level_at_the_window's_ends": [0.15, 1.19]}}, "by_place": {"about": "r²SCAN's binding at each unlike place that it relaxed, with the charge +1 there and in the perfect crystal. It leaves out 5 where the defect didn't hold that charge or the other dislocation changed, which may be lower.", "columns": ["x from the core's middle (Å)", "y", "the clean site's volume (% over the crystal's)", "nearest atoms", "binding (eV)"], "rows": [[1.1, -4.7, -4.3, "4 Ga at 2.55–2.63 Å", 0.15], [10.6, 9.7, 0.1, "4 Ga at 2.63–2.65 Å", -0.01, "between the dislocations"]]}, "structures_in_r²SCAN": {"about": "Of the main states. Atoms are given in Å from the guest, with z along the line, and at the core y normal to {111}. The crystal's nearest neighbours are 2.66 Å apart. A Löwdin charge depends on its basis, and suits only a comparison of the two places.", "clean_core": {"period_ang": 8.67, "in_8.67_ang_of_line": {"rings_of_3_4_5_or_7_atoms": {"5": 3}, "atoms_without_their_four_usual_neighbours": {"Sb bonded to 3 Ga and 1 Sb": 2}}, "shortest_and_longest_bonds_ang": {"Ga–Sb": [2.61, 2.76], "Sb–Sb": [2.93, 2.93]}, "least_and_greatest_bond_angle_deg": [92, 123]}, "at_the_core": {"ang_from_the_core's_middle": 1.2, "side": "the extra half-plane's (compressed)", "clean_site's_Voronoi_volume_percent_over_the_crystal's": 8.7, "clean_site's_neighbours": {"Ga": 3, "Sb": 1}, "electron's_potential_energy_at_the_clean_site_over_the_far_atoms'_eV": -0.37, "nearest_atoms": "3 Ga at 2.48–2.51 Å", "ang_off_its_site": 0.32, "host_atoms_that_moved_over_0.3_bonds": 1, "Lowdin_charge_e": -0.12, "moment_added_to_the_cell_muB": 0.0, "charge_correction_eV": 0.04, "atoms": ["Se 0.00 0.00 0.00", "Ga 0.05 -2.45 0.37", "Ga 2.26 1.03 0.00", "Ga -2.13 1.06 0.81", "Sb -3.42 0.19 -1.38", "Sb 1.26 -3.33 -1.84", "Sb 3.49 0.18 2.23", "Sb 3.56 0.19 -2.17", "Sb -2.42 -3.35 0.60", "Sb 2.02 3.66 -0.47", "Ga -2.07 1.06 -3.51", "Sb -1.82 3.71 1.25", "Sb 1.25 -3.30 2.57", "Sb -3.39 0.19 2.99", "Ga -3.62 -2.47 -1.56", "Ga 0.04 -2.43 -4.01"]}, "in_the_perfect_crystal": {"nearest_atoms": "4 Ga at 2.63–2.64 Å", "ang_off_its_site": 0.0, "host_atoms_that_moved_over_0.3_bonds": 0, "Lowdin_charge_e": -0.01, "moment_added_to_the_cell_muB": 0.0, "charge_correction_eV": 0.05, "atoms": ["Se 0.00 0.00 0.00", "Ga 2.48 0.88 0.00", "Ga 0.00 -2.63 0.00", "Ga -1.24 0.88 -2.15", "Ga -1.24 0.88 2.16", "Sb -3.74 -0.02 2.14", "Sb -1.23 3.53 2.14", "Sb -1.23 3.53 -2.14", "Sb -3.74 -0.02 -2.14", "Sb 1.26 -3.51 2.17", "Sb -2.51 -3.51 0.00", "Sb 2.48 3.53 0.00", "Sb 3.73 -0.01 2.17", "Sb 1.26 -3.51 -2.17", "Sb 3.73 -0.01 -2.17", "Sb 0.02 -0.01 4.32", "Sb 0.02 -0.01 -4.32"]}}, "notes_on_the_results": {"doubts": ["Our DFT code warned of gap_may_close in HSE06 and the dielectric-dependent r²SCAN hybrid."]}, "run_times": ["r²SCAN relaxation of the host alone in the dipole's cell, with a search for lower electronic states, in our DFT code (576 atoms): 65 s on one H100.", "a search of a defect's sites and shapes, with the learned potential PET-MAD, 2 runs (576 atoms): 149 to 217 s each on 16 vCPUs (AMD EPYC).", "r²SCAN relaxation of the defect in the dipole's cell, with a search for lower electronic states, in our DFT code, 16 runs (576 atoms): 64 to 146 s each on one H100.", "relaxations with a learned potential, and not DFT, 7 runs (576 atoms): 3 to 11 s each on one shared H100.", "r²SCAN relaxation of the host after the guest has left, in the dipole's cell, with a search for lower electronic states, in our DFT code, 2 runs (576 atoms): 61 to 68 s each on one H100.", "HSE06 single point of the defect in the dipole's cell, with a search for lower electronic states, in our DFT code, 2 runs (576 atoms): 166 to 167 s each on one H100.", "HSE06 single point of the host alone in the dipole's cell, with a search for lower electronic states, in our DFT code (576 atoms): 136 s on one H100.", "r²SCAN relaxation of carriers that the clean core traps, in the dipole's cell, with a search for lower electronic states, in our DFT code, 2 runs (576 atoms): 65 to 72 s each on one H100.", "HSE06 single point of carriers that the clean core traps, in the dipole's cell, with a search for lower electronic states, in our DFT code (576 atoms): 144 s on one H100.", "dielectric-dependent r²SCAN hybrid single point of the defect in the dipole's cell, with a search for lower electronic states, in our DFT code (576 atoms): 196 s on one H100.", "dielectric-dependent r²SCAN hybrid single point of the host alone in the dipole's cell, with a search for lower electronic states, in our DFT code (576 atoms): 178 s on one H100.", "r²SCAN relaxation of the host alone in the perfect supercell, with a search for lower electronic states, in our DFT code (576 atoms): 57 s on one H100.", "r²SCAN relaxation of the defect in the perfect supercell, with a search for lower electronic states, in our DFT code, 3 runs (576 atoms): 63 to 152 s each on one H100.", "HSE06 single point of the defect in the perfect supercell, with a search for lower electronic states, in our DFT code (576 atoms): 163 s on one H100.", "HSE06 single point of the host alone in the perfect supercell, with a search for lower electronic states, in our DFT code (576 atoms): 136 s on one H100.", "dielectric-dependent r²SCAN hybrid single point of the defect in the perfect supercell, with a search for lower electronic states, in our DFT code (576 atoms): 188 s on one H100.", "dielectric-dependent r²SCAN hybrid single point of the host alone in the perfect supercell, with a search for lower electronic states, in our DFT code (576 atoms): 161 s on one H100."]}